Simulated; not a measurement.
{"material": "amorphous SiO₂/largely crystalline HfO₂ with an oxide layer of 50% In and 50% U", "family": "dipole layers between amorphous silica and largely crystalline hafnia", "design": {"dopant": "U", "codopant": "In", "share": 50}, "added_cations_1e14_per_cm2": {"In": 3.63, "U": 3.63}, "method": "Learned potentials made this structure. NEP89 quenched the two films, and PET-MAD relaxed them, and then, with every mass set to 25 u, melted the middle of the stack at 5000 K, held it at 3200 K for 4.5 ps, cooled it to 1400 K in 9 ps and then to 100 K, and relaxed it. r²SCAN at 500 eV (PAW, Γ point, dipole correction) then relaxed it for up to 12 steps, towards 0.12 eV/Å. Atoms tagged 0 stayed where the potentials put them, and those tagged 2 moved as one body. The undoped stacks' and crystalline oxides' values were calculated beforehand in the DFT code, with the same PAW files. A threshold shift is the vacuum step of a blank, which is the same stack with a layer of HfO₂, less this stack's.", "check_against_measurements": "This method missed its check: for six elements, differences between mean shifts were 0.32 V off, where 0.25 was allowed and predicting no change gives 0.44. That supports a large change's direction, and not its size. The other quantities are unchecked. No measured shift was compared for In. No measured shift was compared for U.", "limits": "There is no silicon channel, gate metal or fixed charge, and the layer was put at the interface by hand. The potentials have no explicit long-range electrostatics. PET-MAD's energies favour large dipoles more than r²SCAN's do, so it probably exaggerates differences between layers. The slab's free faces can set its gap. The melt's height is fixed by an assumed volume for each oxide, which the added thickness mostly repeats.", "note": "This is one small glass. Its step scatters from glass to glass by 0.6 to 1.2 V, depending on the layer, so only the mean of many is a prediction. A state's shares are as the DFT code divides it among the atoms, and another division would give other shares.", "zero_of_the_shifts": "The blank only adds HfO₂ to HfO₂, which should shift nothing, yet its vacuum step lies 0.26 ± 0.05 V from that of the stack with no layer, for an unknown cause. So the zero of these shifts is unsure by about that much, and those from the blank were mostly more negative than the measured ones. This layer's mean shift is negative from the blank and positive from the stack with no layer, so the calculation doesn't show which way it moves a threshold.", "threshold_shift_of_all_cells_V": {"mean": -0.14, "standard_error": 0.062, "cells": 125, "mean_from_the_stack_with_no_layer": 0.115}, "r2SCAN": {"vacuum_step_hafnia_less_silica_eV": -1.014, "slab_gap_eV": 1.781, "highest_filled_state_shares": {"O": 0.78, "Si": 0.0, "Hf": 0.02, "In": 0.01, "U": 0.2}, "lowest_empty_state_shares": {"O": 0.12, "Si": 0.0, "Hf": 0.01, "In": 0.0, "U": 0.87}, "threshold_shift_V": -0.688, "largest_force_left_eV_per_angstrom": 0.079, "dopants": {"In": {"effective_coordination_number": 4.06, "oxygen_bond_angstrom": 2.075, "share_of_its_oxygens_on_Si": 0.5, "share_of_its_oxygens_on_Hf": 0.5}, "U": {"effective_coordination_number": 4.73, "oxygen_bond_angstrom": 2.033, "share_of_its_oxygens_on_Si": 0.11, "share_of_its_oxygens_on_Hf": 0.63}}, "Si_O_Si_bridges": 42, "oxygens_on_one_Si": 12, "O_O_bonds": 0}, "structure_from_the_learned_potentials": {"cell_angstrom": [10.5, 10.5, 30.0], "elements": "O O O O O Si Si Si Si O Si Si O O O O O O O O Si Si O O Si Si O O O O Si O O Si Si O O Si O O Si Si Si Si O Si O O O O O O Si Si O O O Si O O O O O Si O O O O O Si O O Hf O Hf Hf Hf Hf O O O O O O O O O O O Hf O O O O O O O O O O O O O O Hf Hf Hf O O O O O Hf Hf Hf O O O O O Hf Hf Hf Hf Hf Hf O Hf O Hf Hf O O O O O Hf Hf O O Hf O O O O O O In O U O O In U O O O O U O U In O O O O O O O In", "tags": "01101001111001001110010101100011110000111111101110000111000000000011100122111121112121122122212112121221121221212121121212212222112211112122211211111111111111111111111111", "positions_angstrom": [[1.5, 6.109, 8.779], [0.415, 9.852, 11.779], [10.024, 8.179, 19.693], [9.453, 1.032, 5.452], [10.351, 7.381, 12.842], [4.208, 8.184, 6.457], [9.647, 2.476, 6.247], [9.454, 0.79, 16.8], [0.625, 8.248, 11.746], [3.621, 9.382, 10.486], [7.07, 3.951, 9.633], [3.072, 6.487, 8.646], [7.533, 4.379, 8.148], [0.621, 3.554, 10.307], [8.498, 3.562, 5.834], [2.8, 2.696, 7.771], [2.196, 1.512, 10.043], [9.984, 4.822, 12.263], [4.796, 7.828, 12.27], [9.347, 2.106, 7.81], [7.524, 4.675, 6.562], [9.796, 4.37, 10.728], [7.769, 8.031, 7.891], [4.284, 0.5, 13.703], [6.704, 9.218, 7.921], [0.077, 6.749, 9.102], [5.961, 4.856, 10.699], [3.265, 4.152, 5.687], [8.193, 6.123, 6.177], [9.105, 8.671, 5.651], [1.984, 2.888, 10.899], [5.005, 2.749, 12.182], [9.24, 0.546, 9.972], [5.391, 1.263, 12.75], [9.963, 10.041, 5.963], [0.976, 9.902, 5.444], [5.645, 8.907, 6.736], [2.952, 1.328, 8.636], [1.968, 2.002, 15.397], [5.67, 8.938, 17.002], [4.909, 3.495, 10.772], [3.556, 7.948, 11.208], [9.504, 0.159, 11.536], [9.354, 6.116, 13.102], [9.612, 5.611, 9.696], [2.338, 2.895, 6.214], [9.577, 1.392, 12.617], [3.662, 6.732, 10.146], [8.366, 3.59, 10.51], [3.351, 7.867, 7.81], [0.69, 3.065, 6.082], [9.98, 10.101, 7.586], [4.397, 5.188, 6.325], [4.936, 10.221, 10.048], [5.957, 9.173, 9.361], [4.493, 3.038, 14.986], [5.934, 4.643, 6.122], [2.359, 10.478, 6.059], [3.961, 5.355, 7.893], [3.424, 9.337, 5.637], [2.252, 0.192, 7.691], [2.692, 1.472, 5.464], [4.458, 0.77, 8.899], [8.807, 7.499, 6.784], [10.143, 7.243, 7.647], [4.354, 6.725, 5.71], [0.23, 7.896, 10.207], [5.879, 2.829, 9.603], [3.35, 3.777, 10.486], [9.003, 0.622, 8.367], [7.481, 0.161, 7.937], [2.188, 7.914, 12.039], [3.996, 5.023, 24.127], [5.146, 3.272, 24.552], [8.232, 8.652, 20.43], [8.188, 0.145, 14.054], [7.965, 4.92, 20.387], [0.372, 6.685, 18.711], [10.396, 3.282, 24.556], [1.964, 10.237, 20.76], [4.095, 6.643, 20.551], [9.417, 10.488, 20.483], [2.704, 3.28, 24.503], [9.328, 3.113, 20.39], [5.466, 5.023, 22.738], [4.147, 6.379, 17.592], [7.314, 6.813, 20.814], [5.465, 8.525, 22.736], [10.392, 10.281, 24.551], [5.877, 10.323, 18.668], [7.95, 10.279, 24.501], [7.992, 8.529, 22.544], [5.467, 1.526, 22.733], [9.701, 1.256, 15.212], [2.701, 10.276, 24.498], [9.717, 5.381, 19.63], [9.546, 1.867, 18.002], [2.745, 1.532, 22.544], [1.538, 1.705, 18.91], [2.743, 8.53, 22.539], [5.104, 5.425, 14.01], [5.143, 10.275, 24.548], [5.14, 6.773, 24.551], [6.759, 3.25, 20.92], [3.663, 8.354, 17.272], [1.331, 10.282, 23.026], [2.852, 1.726, 20.408], [7.994, 5.028, 22.546], [10.392, 6.778, 24.552], [4.519, 1.213, 19.471], [7.949, 6.782, 24.502], [10.351, 10.018, 17.25], [6.584, 3.276, 23.026], [8.165, 1.514, 20.446], [1.334, 3.282, 23.028], [10.183, 4.272, 17.213], [3.815, 7.684, 15.354], [7.996, 1.531, 22.545], [6.788, 10.234, 20.834], [7.953, 3.279, 24.503], [2.855, 5.105, 20.436], [3.993, 8.524, 24.124], [9.244, 8.528, 24.129], [5.579, 3.077, 18.974], [6.58, 6.775, 23.027], [9.247, 5.028, 24.13], [2.699, 6.78, 24.494], [3.999, 1.525, 24.127], [1.514, 6.782, 20.865], [0.257, 3.354, 18.971], [6.582, 10.277, 23.026], [0.215, 8.53, 22.739], [4.078, 3.519, 20.296], [1.989, 8.114, 18.553], [4.342, 9.068, 19.176], [5.402, 1.015, 16.941], [9.247, 1.531, 24.13], [2.988, 8.251, 20.445], [0.217, 1.534, 22.74], [2.744, 5.025, 22.542], [1.329, 6.779, 23.023], [4.404, 3.541, 17.465], [1.554, 3.346, 20.908], [0.215, 5.029, 22.737], [6.759, 1.38, 13.568], [7.434, 3.737, 15.92], [3.148, 10.239, 16.578], [0.526, 10.155, 19.148], [7.997, 6.511, 12.336], [4.406, 5.298, 15.903], [9.01, 8.778, 15.1], [6.986, 1.57, 18.86], [0.626, 2.04, 13.867], [3.794, 1.611, 16.023], [6.662, 9.216, 14.481], [5.56, 0.384, 11.373], [7.932, 0.185, 16.43], [2.616, 5.026, 15.637], [8.444, 5.096, 16.594], [7.524, 9.02, 18.612], [7.603, 8.53, 16.351], [4.662, 8.997, 14.101], [9.229, 5.679, 14.63], [1.664, 5.016, 18.813], [6.85, 6.542, 16.183], [7.043, 4.561, 18.631], [8.346, 9.786, 12.236], [9.325, 6.831, 17.288], [1.926, 2.647, 12.457], [6.089, 6.171, 12.446]]}, "structure_after_r2SCAN": {"cell_angstrom": [10.5, 10.5, 30.0], "elements": "O O O O O Si Si Si Si O Si Si O O O O O O O O Si Si O O Si Si O O O O Si O O Si Si O O Si O O Si Si Si Si O Si O O O O O O Si Si O O O Si O O O O O Si O O O O O Si O O Hf O Hf Hf Hf Hf O O O O O O O O O O O Hf O O O O O O O O O O O O O O Hf Hf Hf O O O O O Hf Hf Hf O O O O O Hf Hf Hf Hf Hf Hf O Hf O Hf Hf O O O O O Hf Hf O O Hf O O O O O O In O U O O In U O O O O U O U In O O O O O O O In", "tags": "01101001111001001110010101100011110000111111101110000111000000000011100122111121112121122122212112121221121221212121121212212222112211112122211211111111111111111111111111", "positions_angstrom": [[1.5, 6.109, 8.779], [0.361, 9.835, 11.801], [9.864, 8.435, 19.361], [9.453, 1.032, 5.452], [10.344, 7.311, 12.79], [4.208, 8.184, 6.457], [9.647, 2.476, 6.247], [9.264, 1.086, 16.623], [0.607, 8.243, 11.732], [3.568, 9.403, 10.417], [7.004, 3.971, 9.608], [3.072, 6.487, 8.646], [7.533, 4.379, 8.148], [0.543, 3.494, 10.17], [8.498, 3.562, 5.834], [2.8, 2.696, 7.771], [2.229, 1.542, 10.058], [9.978, 4.723, 12.197], [4.808, 7.968, 12.189], [9.347, 2.106, 7.81], [7.524, 4.675, 6.562], [9.744, 4.316, 10.639], [7.769, 8.031, 7.891], [4.172, 0.649, 13.614], [6.704, 9.218, 7.921], [0.075, 6.745, 9.098], [5.916, 4.928, 10.596], [3.265, 4.152, 5.687], [8.193, 6.123, 6.177], [9.105, 8.671, 5.651], [1.943, 2.961, 10.815], [4.839, 2.833, 12.038], [9.284, 0.566, 9.947], [5.273, 1.394, 12.65], [9.963, 10.041, 5.963], [0.976, 9.902, 5.444], [5.645, 8.907, 6.736], [2.952, 1.328, 8.636], [1.681, 2.104, 15.312], [5.534, 9.077, 16.702], [4.81, 3.608, 10.65], [3.533, 7.989, 11.177], [9.497, 0.186, 11.509], [9.316, 6.068, 12.94], [9.598, 5.603, 9.668], [2.338, 2.895, 6.214], [9.562, 1.469, 12.533], [3.661, 6.75, 10.141], [8.294, 3.572, 10.48], [3.351, 7.867, 7.81], [0.69, 3.065, 6.082], [9.98, 10.101, 7.586], [4.397, 5.188, 6.325], [4.916, 10.218, 10.037], [5.955, 9.172, 9.364], [4.062, 3.224, 14.699], [5.934, 4.643, 6.122], [2.359, 10.478, 6.059], [3.961, 5.355, 7.893], [3.424, 9.337, 5.637], [2.252, 0.192, 7.691], [2.692, 1.472, 5.464], [4.458, 0.77, 8.899], [8.807, 7.499, 6.784], [10.143, 7.243, 7.647], [4.354, 6.725, 5.71], [0.212, 7.901, 10.191], [5.791, 2.884, 9.525], [3.256, 3.899, 10.349], [9.003, 0.622, 8.367], [7.481, 0.161, 7.937], [2.17, 7.929, 12.012], [3.842, 5.259, 23.805], [4.992, 3.508, 24.229], [8.073, 8.898, 20.134], [8.089, 0.418, 13.912], [7.804, 5.16, 20.104], [0.201, 6.923, 18.394], [10.242, 3.518, 24.233], [1.808, 10.471, 20.443], [3.922, 6.869, 20.242], [9.267, 10.711, 20.23], [2.55, 3.516, 24.18], [9.148, 3.384, 20.18], [5.312, 5.259, 22.416], [4.07, 6.453, 17.299], [7.156, 7.052, 20.5], [5.311, 8.761, 22.413], [10.238, 10.517, 24.228], [5.677, 10.525, 18.299], [7.797, 10.515, 24.179], [7.839, 8.765, 22.222], [5.313, 1.762, 22.41], [9.443, 1.73, 15.101], [2.547, 10.512, 24.176], [9.543, 5.624, 19.327], [9.279, 2.023, 17.953], [2.591, 1.768, 22.221], [1.363, 1.959, 18.598], [2.589, 8.766, 22.216], [5.029, 5.541, 13.758], [4.989, 10.511, 24.226], [4.987, 7.009, 24.228], [6.584, 3.474, 20.587], [3.583, 8.378, 16.994], [1.177, 10.517, 22.703], [2.683, 1.963, 20.085], [7.84, 5.263, 22.224], [10.238, 7.014, 24.229], [4.3, 1.427, 19.083], [7.795, 7.018, 24.179], [10.229, 10.334, 16.954], [6.431, 3.512, 22.704], [8.017, 1.743, 20.083], [1.181, 3.518, 22.705], [9.833, 4.365, 16.959], [3.641, 7.736, 15.082], [7.842, 1.767, 22.222], [6.651, 10.479, 20.508], [7.799, 3.515, 24.18], [2.682, 5.346, 20.11], [3.84, 8.76, 23.802], [9.09, 8.764, 23.807], [5.407, 3.292, 18.699], [6.427, 7.011, 22.704], [9.093, 5.264, 23.808], [2.546, 7.016, 24.172], [3.845, 1.761, 23.804], [1.343, 7.004, 20.537], [0.07, 3.606, 18.753], [6.428, 10.513, 22.703], [0.062, 8.766, 22.417], [3.894, 3.74, 19.991], [1.856, 8.272, 18.237], [4.191, 9.274, 18.886], [5.216, 1.16, 16.551], [9.094, 1.766, 23.808], [2.824, 8.478, 20.131], [0.063, 1.77, 22.417], [2.591, 5.261, 22.219], [1.176, 7.015, 22.7], [4.191, 3.634, 17.172], [1.378, 3.591, 20.584], [0.061, 5.265, 22.415], [6.645, 1.62, 13.435], [6.816, 4.131, 15.697], [3.013, 10.258, 16.231], [0.361, 10.395, 18.869], [8.033, 6.462, 12.058], [4.196, 5.256, 15.584], [8.975, 9.054, 14.885], [6.761, 1.789, 18.533], [0.423, 2.488, 13.756], [3.518, 1.697, 15.819], [6.608, 9.414, 14.29], [5.504, 0.421, 11.351], [7.786, 0.413, 16.219], [2.372, 5.192, 15.428], [8.136, 5.244, 16.369], [7.379, 9.266, 18.305], [7.584, 8.715, 16.133], [4.591, 9.149, 14.038], [9.056, 5.595, 14.438], [1.463, 5.231, 18.486], [6.793, 6.809, 15.812], [6.866, 4.795, 18.342], [8.258, 9.917, 12.166], [9.142, 7.056, 16.99], [1.852, 2.843, 12.386], [6.108, 6.333, 12.307]]}, "run_times": ["melt and quench of 2 cells with the learned potential PET-MAD, 64 runs (170 atoms): 2,720 to 5,560 s each on 4 vCPUs (AMD EPYC, Intel Xeon).", "r²SCAN relaxation, 128 runs (170 atoms): 458 to 3,159 s each on 16 vCPUs (AMD EPYC, Intel Xeon).", "HSE06 single point, 4 runs (170 atoms): 828 to 1,350 s each on 16 vCPUs (AMD EPYC, Intel Xeon)."]}